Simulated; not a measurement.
{"formula": "AgPtF4", "space_group": "I4/mcm", "property": "a calculation that gave no result", "of": {"calculation": "magnetocrystalline anisotropy", "settings": {"functional": "r2SCAN", "self-consistent": false}}, "method": {"name": "magnetocrystalline anisotropy, for the crystal as relaxed in r²SCAN", "program": "dft"}, "notes": ["The remaining notes are on the crystal's structure and ground state.", "The ground state's two gaps alone don't show whether spin–orbit coupling has inverted the bands.", "The magnetic orders were compared without spin–orbit coupling, which is strong on Pt, and can change which is lowest.", "r²SCAN can choose the wrong magnetic order, or give one to a crystal that really has none."], "caution": "The crystal's structure or ground state is in some doubt; see the notes after the results.", "structure": {"cell": {"a": 5.513, "c": 11.116}, "sites": [["Ag", "4a", 0, 0, 0.25], ["Pt", "4d", 0, 0.5, 0], ["F", "16l", 0.1873, 0.6873, 0.1174]], "relaxed_in": "r²SCAN", "starting_structure": "a calculated one from the Open Quantum Materials Database"}, "ground_state": {"method": "r²SCAN", "program": "dft", "energy_above_hull_meV_per_atom": 89, "magnetic_order": "antiferromagnetic"}, "notes_on_the_results": {"notes": ["The anisotropy is not settled, since the spins' response to spin–orbit coupling could not be solved in second variation. Self-consistent runs, which don't need that response, weren't made.", "The remaining notes are on the crystal's structure and ground state.", "Without a U, the gap in r²SCAN of a compound with moments on an open d shell can be several times too narrow."]}, "run_times": {"this_calculation": ["r²SCAN single point with force-theorem magnetic anisotropy, stopped by an error (24 atoms, 75 k-points, spin-polarised): 39 s on 16 vCPUs (AMD EPYC).", "r²SCAN single point (24 atoms, 75 k-points, spin-polarised): 75 s on 4 vCPUs (AMD EPYC).", "pymatgen, Ewald sums of magnetic dipoles: 1 s on 4 vCPUs (AMD EPYC).", "Together these used 15 vCPU-minutes."]}}